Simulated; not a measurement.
{"formula": "Sr4Ca3MnO8", "space_group": "R-3m", "property": "lattice thermal conductivity", "of": {"temperature_K": 600}, "method": {"name": "the phonons' Boltzmann equation with three-phonon, four-phonon and isotope scattering but none by spins, and wave-like tunnelling between branches, on forces from r²SCAN+U", "program": "The DFT code, phono3py 4.13 and FourPhonon 1.3, with our own scripts for the force constants", "known_error": "In our tests near 300 K, some in PBEsol, crystals that were too anharmonic for this method or had imaginary modes came out at 0.3 to 4 times the measured value."}, "notes": ["Sr and Ca are ordered here on sites with like surroundings, over which a real sample may mix them at random. The conductivity is the ordered model's. Scattering by disorder is left out, so the disordered alloy's may be several times lower, above all where it mixes unlike masses.", "An element's sites are numbered in the order in which the structure lists them.", "Wavevectors q are in the reciprocal axes of the conventional cell.", "The remaining notes are on the crystal's structure and ground state.", "In our tests on oxides of divalent Mn or Ni, the gap in r²SCAN with a U was mostly too narrow, by up to 1.8 eV.", "r²SCAN+U can choose the wrong magnetic order, or give one to a crystal that really has none."], "caution": "Some of these results are doubtful; see the notes after them.", "values": {"conductivity_W_per_m_K": null}, "structure": {"cell": {"a": 6.975, "c": 17.125}, "sites": [["Sr", "3a", 0, 0, 0], ["Sr", "9e", 0.5, 0, 0], ["Ca", "9d", 0.5, 0, 0.5], ["Mn", "3b", 0, 0, 0.5], ["O", "6c", 0, 0, 0.2449], ["O", "18h", 0.1648, 0.8352, 0.5774]], "relaxed_in": "r²SCAN+U (U = 1.7 eV on Mn)", "starting_structure": "a calculated one from the Alexandria database"}, "ground_state": {"method": "r²SCAN+U", "program": "dft", "energy_above_hull_meV_per_atom": 62, "magnetic_order": "antiferromagnetic", "kind_of_order_is_decided_in_this_method": false}, "notes_on_the_results": {"notes": ["The conductivity isn't settled, since at 600 K the calculated widths of its phonons are on average 37.5% of their frequencies, counting none as over 100%, and we trust this perturbation theory only up to 8%. Without four-phonon scattering, whose calculated rates are unsure once they are so high, the mean width would be 19.1%. The fitted force constants give no imaginary phonon.", "The solution itself came to 0.77 W/(m K), as a mean over directions. That and the figures below may be far off, and count as no values. In our tests, crystals that were too anharmonic mostly came out at 0.4 to 0.9 times their measured conductivities, but CuI at 4 times. The force constants were fitted to the forces in 44 randomly displaced supercells, with Born charges found by perturbation theory with PBEsol+U, on the crystal as relaxed in that, with a U of 3.9 eV on Mn.", "By direction, the solution came to 0.79 W/(m K) in the plane of a and b, and 0.74 along c.", "The forces are those of the antiferromagnetic state that was calculated, at 0 K. Its spins then have less symmetry than the crystal, so the fit averages the force constants over their domains, and misses the harmonic forces by 0.9%. Heat that the spins carry is left out, and so is their scattering of phonons. That scattering would lower the lattice's part, above all where the spins are disordered. In our test at 300 K, MnF₂, MnO and MnTe, and NiO and Fe₂O₃ with a U, came out at 0.7 to 1.4 times their measured conductivities, but Cr₂O₃ at 3.4 times.", "The heat capacity is 2.66 MJ/(m³ K). In displacements as large as classical thermal motion's, the cubic forces are 21% of the harmonic ones. The strongest bonds set that figure, which says little of a loosely held atom. Over all the modes, most of which carry little heat, the phonons' widths are on average 37.5% of their frequencies, and would be 19.1% without four-phonon scattering. Four-phonon collisions make 38% of the scattering of those that carry the heat.", "Half of the heat is carried by phonons below 303 cm⁻¹, and nine tenths below 446, in a spectrum that reaches 507. Half is carried by free paths of over 0.28 nm, in modes that hold 11% of the heat capacity. Half is carried by phonons that are faster than 2.2 km/s, and half by those that live longer than 0.13 ps. These medians follow whichever modes still carry the heat, so more scattering can raise them.", "By frequency, in steps of 50 cm⁻¹ from zero, the shares of the heat are 6, 6, 10, 11, 6, 11, 10, 14, 17 and 9%. By branch, counted from the lowest at each wavevector, the first 6 carry 0, 2, 2, 2, 7 and 1%, and the other 42 together 86%.", "These are the 8 modes with the largest shares of the heat on this mesh of 441 wavevectors, each with its number of equivalent wavevectors, its frequency, speed and lifetime, and their joint share: branch 5 at q = (0, 0, 1/3), ×2, 43 cm⁻¹, 6.5 km/s, 1.5 ps, 4.2%; branch 2 at q = (1/7, 0, 0), ×6, 29 cm⁻¹, 3.5 km/s, 0.37 ps, 1.1%; branch 5 at q = (0, 1/7, 1/3), ×6, 62 cm⁻¹, 5.5 km/s, 0.14 ps, 0.8%; branch 4 at q = (0, 3/7, 1), ×6, 96 cm⁻¹, 2.0 km/s, 0.88 ps, 0.5%; branch 43 at q = (1/7, 1/7, 2/3), ×12, 399 cm⁻¹, 3.0 km/s, 0.19 ps, 0.5%; branch 43 at q = (2/7, 1/7, 0), ×12, 398 cm⁻¹, 3.0 km/s, 0.18 ps, 0.4%; branch 44 at q = (2/7, 1/7, 2/3), ×12, 413 cm⁻¹, 3.4 km/s, 0.15 ps, 0.4%; branch 43 at q = (1/7, 1/7, 4/3), ×12, 398 cm⁻¹, 3.2 km/s, 0.15 ps, 0.4%. The modes nearest Γ also stand for the longer waves that the mesh misses, so their shares, and those of the lowest frequencies, depend on the mesh. The four-phonon rates are sampled at random, so the lifetime and share of a mode that is scattered mostly that way can be far off.", "It would be 32% higher without four-phonon scattering, the same with one isotope of each element, and the same by relaxation times. Tunnelling between modes gives 76% of it, or 0.59 W/(m K), which is left out of the shares of the heat above. In grains of 100 nm, whose walls scatter every phonon, it is 0.77 W/(m K), or 100% as much. That includes 0.59 W/(m K) of tunnelling, which was calculated again with the walls' scattering added to the modes' widths. Of the heat in those grains, tunnelling aside, half is carried below 304 cm⁻¹ and nine tenths below 446, and the lowest three branches carry 4%. With tunnelling, the conductivity within such a grain is 0.79 W/(m K) along a, 0.79 along b and 0.73 along c. Tunnelling isn't calculated again for the mean values without four-phonon scattering and with one isotope of each element, but is held at 0.59 W/(m K).", "By the fitted force constants, the lowest optical mode at Γ is 25 cm⁻¹, moving the atoms mostly perpendicular to c, with 64% of its kinetic energy on Mn, 17% on Sr and 16% on O (16% on O2); and the lowest mode of the waves that double the cell, at q = (1/2, 0, 1/2), is 46 cm⁻¹, moving the atoms mostly perpendicular to c, with 73% of its kinetic energy on Mn and 16% on Sr (16% on Sr2). Under 40 cm⁻¹ the fit can be off by tens of cm⁻¹, and can hide a weak instability. A mode can be low because its atoms are heavy, so these shares needn't show which atom is held most loosely.", "At 600 K its phonons are strongly damped. Heat then also shifts their frequencies, which is left out, and can change the value by a third or more. This cell is nearly made up of copies of a smaller one, whose branches it folds together, so tunnelling's share isn't settled. In our test, on structures that a learned potential relaxed and with its forces, practically pure MgO, Si and AlN in cells of 16 to 64 atoms got 11 to 25% less conductivity than in their own cells, and up to 22% of it counted as tunnelling, against under 1%.", "A separate calculation of its harmonic spectrum, by frozen waves, found no imaginary mode at its own wavevectors.", "The remaining notes are on the crystal's structure and ground state.", "The magnetic order is undecided, since the lowest states are too close to rank with confidence.", "The gap depends on the order: in r²SCAN+U and on the same k-points, another state, with a net moment of 5.0 μB per formula unit, has a gap that is 0.13 eV narrower."]}, "run_times": {"this_property": ["Drawing of randomly displaced supercells: 3 s on 4 vCPUs (Intel Xeon).", "r²SCAN+U single point, 48 runs (spin-polarised): from 15 s (96 atoms, 2 k-points) to 2.2 min (160 atoms, 6 k-points) on 16 vCPUs, summing to 34 min.", "PBEsol+U single point (32 atoms, 24 k-points, spin-polarised): 41 s on 4 vCPUs (Intel Xeon).", "PBEsol+U single point (32 atoms, 90 k-points, spin-polarised): 20 s on 16 vCPUs (AMD EPYC).", "PBEsol+U relaxation (32 atoms, 24 k-points, spin-polarised, 6 steps): 15 s on 16 vCPUs (AMD EPYC).", "PBEsol+U single point with band energies, 3 runs (32 atoms, 90 k-points, spin-polarised): from 26 s (bands at 17 k-points) to 78 s (bands at 76 k-points) on 16 vCPUs (AMD EPYC), summing to 2.5 min.", "PBEsol+U DFPT permittivity and Born charges with their ground state (32 atoms, 24 k-points, further k-points of its own for the field's response, spin-polarised): 73 s on 16 vCPUs (AMD EPYC).", "phono3py and FourPhonon, phonon Boltzmann transport with three-phonon scattering and randomly sampled four-phonon processes, after a fit of force constants to given forces (16 atoms, 441 three-phonon q-points): 2.9 min on 16 vCPUs (Intel Xeon).", "Together these used 11 vCPU-hours."]}}